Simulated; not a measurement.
{"formula": "Ba2CdUS5", "space_group": "Cmc2_1", "property": "refractive index and optical absorption", "method": {"name": "r²SCAN+rVV10 by independent particles, moved to HSE06's gap, without excitons, local fields, phonons or spin–orbit coupling", "program": "dft", "known_error": "We have no test on magnets, and in our tests on 54 other crystals with direct gaps over 1.2 eV, it missed the refractive index measured below the gap by 3% on average."}, "notes": ["Spin–orbit coupling, which is left out, splits a partly filled f shell, and may change the gap and this spectrum markedly.", "The onsets share the error of HSE06's gap. We have no test on such magnets, and in our tests on four magnetic dioxides of actinides HSE06 missed the measured gap by 0.3 eV on average.", "Coordinates of k are in the reciprocal axes of the conventional cell.", "The remaining notes are on the crystal's structure and ground state.", "A partly filled 5f shell has several states in r²SCAN, and a calculation can end in one that is up to 0.1 eV per atom above the lowest, with another gap and another ranking of the magnetic orders.", "The ground state's moments on uranium are the spins alone, without the orbital moments that spin–orbit coupling brings. The real moments on uranium, and their order, may be quite different, or they may vanish.", "r²SCAN puts the filled 5f levels of uranium too high and the empty ones too low, so the real gap may be much wider than r²SCAN's.", "With spin–orbit coupling a gap in r²SCAN+rVV10 is usually too narrow, so it needn't be nearer the real one than the gap without.", "r²SCAN+rVV10 can choose the wrong magnetic order, or give one to a crystal that really has none."], "caution": "Some of these results are doubtful; see the notes after them.", "values": {"refractive_index_at_long_wavelengths": 2.29, "electronic_permittivity": 5.25, "refractive_index_at_589_nm": 2.43, "refractive_index_at_589_nm_by_polarisation": {"along a": 2.6, "along b": 2.38, "along c": 2.32}, "birefringence_at_long_wavelengths": 0.145, "birefringence_at_589_nm": 0.272, "abbe_number": null, "onset_of_direct_absorption_at_1_per_μm_eV": 2.4, "onset_above_band_gap_eV": 0.13, "onset_of_direct_absorption_at_10_per_μm_eV": 3.07, "direct_absorption_at_589_nm_per_μm": 0, "efficiency_of_an_ideal_solar_cell_0.5_μm_thick_by_direct_absorption_percent": 13.4}, "structure": {"cell": {"a": 4.196, "b": 17.789, "c": 12.864}, "sites": [["Ba", "4a", 0, 0.1093, 0], ["Ba", "4a", 0, 0.1286, 0.3771], ["Cd", "4a", 0, 0.4578, 0.2377], ["U", "4a", 0, 0.2073, 0.673], ["S", "4a", 0, 0.0569, 0.6315], ["S", "4a", 0, 0.2867, 0.0358], ["S", "4a", 0, 0.3079, 0.3131], ["S", "4a", 0, 0.3553, 0.685], ["S", "4a", 0, 0.4952, 0.9159]], "relaxed_in": "r²SCAN+rVV10", "starting_structure": "a calculated one from the Alexandria database"}, "ground_state": {"method": "r²SCAN+rVV10", "program": "dft", "energy_above_hull_meV_per_atom": 2, "magnetic_order": "ferromagnetic", "kind_of_order_is_decided_in_this_method": false}, "notes_on_the_results": {"notes": ["Every transition is moved up by 1.59 eV, which makes the least direct gap 2.30 eV, as in HSE06. The band gap in HSE06 is 2.28 eV, and without phonons nothing is absorbed between the two. The spectrum's run in the DFT code moved the transitions up by 1.48 eV, and our own script moved them from there to HSE06's direct gap, keeping their dipoles and finding the change in ε₁ by the Kramers–Kronig relation.", "The transition across r²SCAN+rVV10's least direct gap, at the zone-boundary point k = (0, 1, 0), is forbidden or nearly so: its Kane energy 2|p|²/m is under 0.01 eV. The first transition at that point whose mean Kane energy is 1 eV or more lies 2.57 eV higher.", "Some polarisation reaches 1 per μm at 2.37 eV, and at 2.57 eV all of them do, a spread of 0.20 eV. By axis, it is first reached at 2.37 eV along a, 2.56 eV along b and 2.57 eV along c.", "Up to 9 eV, the mean ε₂, smoothed by 0.1 eV, has peaks of 1.4 at 3.1 eV and 7.5 at 8.0 eV.", "The mean index rises by 0.1882 from 656 to 486 nm, for an Abbe number of 7.6, which doesn't count, since the crystal absorbs at or near those wavelengths.", "The mean indices, the absorption, its onsets and the efficiency are from n and k averaged over the three principal polarisations, whose permittivities are the eigenvalues of the complex tensor. The electronic permittivity is the mean of those eigenvalues in the static limit, and so needn't be the mean index squared.", "Sunlight (AM1.5G) offers 9.3 mA/cm² above the band gap of 2.28 eV, of which a film 500 nm thick on a mirror, with no reflection at its front, absorbs 7.4. With only the radiative loss of a perfect absorber with that gap, a film's efficiency would be 13.4%. That is as uncertain as the absorption near the edge.", "The shift exceeds the gap that it corrects, so the strength of the absorption near the edge is uncertain. Where that absorption is strong, the index is uncertain too, even at long wavelengths. In a magnet one shift for all transitions is crude, and those within an ion's own shell, which colour many such crystals, are missing. With uranium, spin–orbit coupling could lower the edge by anything from almost nothing to about 1.2 eV, and no value from this spectrum is corrected for that. If p, d or f levels of uranium form a band edge, spin–orbit coupling mixes them, which can brighten a weak or forbidden transition, though not one that parity forbids, and can shrink the spread between polarisations. r²SCAN+rVV10 misplaces the f levels of uranium, so the transitions from or to them are unreliable.", "The HSE06 gap to which the spectrum is moved is itself unsure. HSE06's band edges weren't sought beyond its k-mesh and the semilocal bands' valleys, so the gap may be narrower. Another state of the electrons lies only 1.0 meV per atom above the one that is taken, and has a gap of about 2.1 eV, so the shift hangs on a very small difference in energy.", "The remaining notes are on the crystal's structure and ground state.", "The magnetic order is undecided, since the lowest states are too close to rank with confidence."]}, "run_times": {"this_property": ["HSE06 single point with band energies (18 atoms, 20 k-points, bands at 5 k-points, spin-polarised): 40 min on 16 vCPUs (Intel Xeon).", "HSE06 single point with band energies, 2 runs (18 atoms, 20 k-points, spin-polarised): 15 min (bands at 5 k-points) and 20 min (bands at 2 k-points) on 32 vCPUs (Intel Xeon).", "PBEsol+U single point, 2 runs (18 atoms, 10 k-points, spin-polarised): 45 s to 6.7 min each on 4 vCPUs (Intel Xeon).", "PBEsol+U search for the lowest filling of the orbitals (18 atoms, 10 k-points, spin-polarised, light settings): 15 min on 4 vCPUs (Intel Xeon).", "r²SCAN+rVV10 single point with independent-particle optics, 2 runs (18 atoms, 160 k-points, spin-polarised): 8.2 min (1 k-point for the optics, 72 empty bands) and 44 min (131 empty bands, k·p interpolation between the k-points) on 16 vCPUs (Intel Xeon).", "Together these used 45 vCPU-hours.", "Of these, the runs added for an absorption spectrum (methods run: r²SCAN+rVV10) used 14 vCPU-hours.", "A calculation may also rest on runs that weren't added for it."]}}